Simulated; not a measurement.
{"formula": "VRu2Ir6", "space_group": "C2/m", "property": "Bader charges", "method": {"name": "r²SCAN, with Bader's analysis of the density", "program": "our DFT code", "known_error": "In our tests on over 100 crystals, our DFT code's and VASP's mean charges of an element differed by 0.01 e in the median, and by about 0.3 e at most, in perchlorates, where our DFT code's match a calculation with all the electrons."}, "notes": ["A Bader charge is not an oxidation state: in a salt it's usually smaller, and in an alloy it also counts how the atoms share the space.", "Our own script averages the atoms' charges, and gives any maximum of the density on a bond between two like atoms of a non-metal or metalloid to those atoms.", "Electrons between the atoms, as in an electride, count as an atom's unless the density has a maximum there.", "The values leave out spin–orbit coupling."], "values": {"mean_charges_e": {"V": 1.33, "Ru": 0.16, "Ir": -0.27}, "mean_basin_volumes_Å3": {"V": 8.5, "Ru": 13.1, "Ir": 15.1}}, "structure": {"cell": {"a": 11.438, "b": 3.821, "c": 6.033, "beta": 108.41}, "sites": [["V", "2a", 0, 0, 0], ["Ru", "4i", 0.4439, 0, 0.6668], ["Ir", "4i", 0.1082, 0, 0.6674], ["Ir", "4i", 0.2191, 0, 0.3304], ["Ir", "4i", 0.3389, 0, 0.0023]], "relaxed_in": "r²SCAN", "starting_structure": "a calculated one from the Alexandria database"}, "ground_state": {"method": "r²SCAN", "program": "our DFT code", "energy_above_hull_meV_per_atom": 87, "magnetic_order": "none"}, "run_times": {"this_property": ["Our DFT code, r²SCAN single point with Bader charges (9 atoms, 784 k-points): 22 s on 16 vCPUs (Intel Xeon)."]}}